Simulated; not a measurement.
{"material": "AlN with Dy on 25% of the cation sites, stress-free", "series": ["AlN with 12 X on cation sites, in a cell of 48 formula units, stress-free: the element X changes", "AlN with n Dy on cation sites, in a cell of 48 formula units, stress-free: the number n changes"], "method": "Plane-wave PAW DFT in our DFT code, with static nuclei, in a neutral periodic cell of 48 formula units, Al36Dy12N48. Structures were searched with the learned potential PET-MAD, which also proposed the steps, and relaxed on r²SCAN+rVV10's forces at the k-point (¼, ¼, ¼). Values in r²SCAN, PBEsol and LDA are each relaxed again in that functional, on its own lattice, and HSE06's are single points on the r²SCAN+rVV10 structures. Energies, gaps and charges are taken on four k-points that include Γ, after a search for lower electronic states, which also tries spin in the main method, and in the others if the gap is narrow. A gap is between the last filled and the first empty level there, a defect's included. The smooth cutoff is centred at 570 eV, or 510 eV in HSE06. The cell's size and c/a are free, and it keeps its hexagonal or cubic shape. The cations are in one fixed quasi-random arrangement. The 4f shell of Dy is held in the core. Coordinations are Hoppe's effective ones, with their weighted bond lengths. The layered structure is the wurtzite's own cell, relaxed with each column's mean buckling held at zero, so it needn't be a minimum. Rock salt and zinc blende have a quasi-random arrangement of their own. Two cells' levels are lined up by the mean electrostatic potential at their N atoms. There is no vibrational, surface or interface energy.", "known_errors": ["The checks against measurements give mean differences, for r²SCAN+rVV10 unless another method is named. Our marks were set beforehand. A value's is in brackets, and changes between compositions or stresses have to be within 50% of their size, with 80% going the right way.", "The lattice constant a, against AlScN and GaScN films: 0.8% off on 13 values (mark 1%); the changes are 31% off; 9 of 9 go the right way. This met our marks.", "The ratio c/a, against AlScN, AlBN, GaScN and ZnMgO films: 0.9% off on 20 values (mark 1.5%); the changes are 33% off; 12 of 12 go the right way. This met our marks.", "The HSE06 gap, against AlScN, AlBN, AlYN and ZnMgO films: 12% off on 13 values (mark 10%); the changes are 39% off; 7 of 8 go the right way. This missed our marks.", "The dopant's share past which rock salt is lower than wurtzite, against where it first appears in films: 33% off on 4 values (mark 25%). This missed our marks. It's 49% against 35 to 40% in AlScN, 37% against 58% in ZnMgO, and 19% against 30% in AlCrN.", "Other dopants weren't checked, nor the effects of vacancies or strain.", "VASP's r²SCAN+rVV10 differs by 1% on 7 energies (of 339 meV per formula unit on average).", "In undoped crystals, on 33 energies (of 350 meV per formula unit on average), the differences from the RPA are 3% for r²SCAN+rVV10, 5% for r²SCAN, 9% for PBEsol, 6% for LDA and 4% for HSE06.", "A doped cell's stress-free phases are searched twice, the second time harder. So a lower form may remain.", "Another quasi-random arrangement of the dopants changed 36 energies between phases by 5% on average, and 27 meV per formula unit at most."], "energy_over_the_wurtzite_phase_meV_per_formula_unit": {"layered hexagonal (held flat)": {"r²SCAN+rVV10": 250.6, "r²SCAN": 258.5, "PBEsol": 204.8, "LDA": 206.5, "HSE06": 247.7, "methods_agree_on_the_sign": "yes"}, "rock salt": {"r²SCAN+rVV10": 368.0, "r²SCAN": 403.8, "PBEsol": 282.2, "LDA": 276.6, "HSE06": 375.9, "methods_agree_on_the_sign": "yes"}, "zinc blende": {"r²SCAN+rVV10": 110.7, "r²SCAN": 110.2, "PBEsol": 103.9, "LDA": 105.9, "HSE06": 116.4, "methods_agree_on_the_sign": "yes"}}, "lowest_of_these": {"r²SCAN+rVV10": "wurtzite", "r²SCAN": "wurtzite", "PBEsol": "wurtzite", "LDA": "wurtzite", "HSE06": "wurtzite"}, "changes": {"from": "AlN, stress-free", "the layered hexagonal (held flat) phase's energy over the wurtzite phase's, in meV per formula unit": {"r²SCAN+rVV10": 33.2, "r²SCAN": 31.1, "PBEsol": 20.1, "LDA": 25.3, "HSE06": 31.8, "methods_agree_on_the_sign": "yes"}, "the rock salt phase's energy over the wurtzite phase's, in meV per formula unit": {"r²SCAN+rVV10": 67.1, "r²SCAN": 61.6, "PBEsol": 73.5, "LDA": 82.6, "HSE06": 85.5, "methods_agree_on_the_sign": "yes"}, "the zinc blende phase's energy over the wurtzite phase's, in meV per formula unit": {"r²SCAN+rVV10": 62.8, "r²SCAN": 61.9, "PBEsol": 59.4, "LDA": 60.8, "HSE06": 64.1, "methods_agree_on_the_sign": "yes"}, "the wurtzite phase's gap, in eV": {"r²SCAN+rVV10": -1.55, "r²SCAN": -1.52, "PBEsol": -1.24, "LDA": -1.56, "HSE06": -1.53, "methods_agree_on_the_sign": "yes"}, "the wurtzite phase's last filled and first empty levels, in eV": {"HSE06": [0.34, -1.19]}}, "phases": {"wurtzite": {"search": "PET-MAD relaxed 51 starts, of which 51 kept this phase, and r²SCAN+rVV10 refined 2.", "r²SCAN+rVV10": {"a_A": 3.281, "c_A": 5.135, "c_over_a": 1.565, "mean_u": 0.3887, "least_and_most_buckling_of_a_column_A": [0.19, 0.72], "volume_per_cation_site_A3": 23.93, "by_element": {"Al": {"coordination": 3.9, "bond_A": 1.914, "bader_charge_e": 2.49}, "Dy": {"coordination": 4.1, "bond_A": 2.228, "bader_charge_e": 1.88}, "N": {"coordination": 3.5, "bond_A": 1.943, "bader_charge_e": -2.33}}}, "r²SCAN": {"a_A": 3.286, "c_A": 5.146}, "PBEsol": {"a_A": 3.286, "c_A": 5.128}, "LDA": {"a_A": 3.26, "c_A": 5.084}, "gap_eV": {"r²SCAN+rVV10": 3.34, "r²SCAN": 3.38, "PBEsol": 2.87, "LDA": 2.86, "HSE06": 4.1}}, "layered hexagonal (held flat)": {"r²SCAN+rVV10": {"a_A": 3.453, "c_A": 4.49, "c_over_a": 1.3, "mean_u": 0.5, "least_and_most_buckling_of_a_column_A": [0.0, 0.0], "volume_per_cation_site_A3": 23.18, "by_element": {"Al": {"coordination": 4.1, "bond_A": 1.959, "bader_charge_e": 2.5}, "Dy": {"coordination": 4.7, "bond_A": 2.242, "bader_charge_e": 1.87}, "N": {"coordination": 3.9, "bond_A": 1.996, "bader_charge_e": -2.34}}}, "r²SCAN": {"a_A": 3.458, "c_A": 4.503}, "PBEsol": {"a_A": 3.463, "c_A": 4.466}, "LDA": {"a_A": 3.436, "c_A": 4.424}, "gap_eV": {"r²SCAN+rVV10": 1.89, "r²SCAN": 1.94, "PBEsol": 1.52, "LDA": 1.44, "HSE06": 2.59}, "last_filled_and_first_empty_levels'_shifts_from_the_wurtzite_phase_eV": {"HSE06": [1.1, -0.41]}}, "rock salt": {"search": "PET-MAD relaxed 67 starts, of which 67 kept this phase, and r²SCAN+rVV10 refined 8.", "r²SCAN+rVV10": {"a_A": 4.354, "volume_per_cation_site_A3": 20.64, "by_element": {"Al": {"coordination": 5.0, "bond_A": 2.021, "bader_charge_e": 2.5}, "Dy": {"coordination": 5.6, "bond_A": 2.32, "bader_charge_e": 1.9}, "N": {"coordination": 4.6, "bond_A": 2.058, "bader_charge_e": -2.35}}}, "r²SCAN": {"a_A": 4.37}, "PBEsol": {"a_A": 4.336}, "LDA": {"a_A": 4.3}, "gap_eV": {"r²SCAN+rVV10": 2.32, "r²SCAN": 2.41, "PBEsol": 1.76, "LDA": 1.7, "HSE06": 3.02}, "last_filled_and_first_empty_levels'_shifts_from_the_wurtzite_phase_eV": {"HSE06": [0.58, -0.5]}}, "zinc blende": {"search": "PET-MAD relaxed 51 starts, of which 51 kept this phase, and r²SCAN+rVV10 refined 2.", "r²SCAN+rVV10": {"a_A": 4.581, "volume_per_cation_site_A3": 24.04, "by_element": {"Al": {"coordination": 4.0, "bond_A": 1.917, "bader_charge_e": 2.48}, "Dy": {"coordination": 4.0, "bond_A": 2.216, "bader_charge_e": 1.84}, "N": {"coordination": 3.5, "bond_A": 1.944, "bader_charge_e": -2.32}}}, "r²SCAN": {"a_A": 4.589}, "PBEsol": {"a_A": 4.585}, "LDA": {"a_A": 4.547}, "gap_eV": {"r²SCAN+rVV10": 3.19, "r²SCAN": 3.23, "PBEsol": 2.72, "LDA": 2.74, "HSE06": 3.91}, "last_filled_and_first_empty_levels'_shifts_from_the_wurtzite_phase_eV": {"HSE06": [-0.09, -0.28]}}}, "r²SCAN+rVV10_structure_of_the_wurtzite_phase": {"cell_A": [[9.843, 0.0, 0.0], [0.0, 11.365, 0.0], [0.0, 0.0, 10.269]], "fractional_positions": {"Al": "0.9999 0.0069 0.9967; 0.1575 0.2533 0.0035; 0.9959 0.1612 0.2491; 0.1600 0.4116 0.2432; 0.9893 0.0031 0.5026; 0.1423 0.2565 0.4979; 0.9899 0.1708 0.7499; 0.1502 0.4156 0.7532; 0.9984 0.4989 0.9938; 0.0044 0.6743 0.2563; 0.1518 0.9241 0.2643; 0.9895 0.4976 0.5057; 0.1488 0.7562 0.5066; 0.9843 0.6628 0.7429; 0.1525 0.9198 0.7455; 0.3250 0.1776 0.2697; 0.5071 0.4061 0.2651; 0.5132 0.2467 0.4911; 0.3318 0.4938 0.0090; 0.5042 0.7475 0.9953; 0.5127 0.9251 0.2643; 0.5168 0.7512 0.5097; 0.5112 0.9091 0.7424; 0.8373 0.2464 0.9941; 0.6748 0.1570 0.2660; 0.6805 0.9951 0.5042; 0.8334 0.2495 0.5077; 0.6784 0.1614 0.7406; 0.8402 0.4171 0.7522; 0.6658 0.5030 0.9959; 0.8375 0.7460 0.9931; 0.8435 0.9196 0.2551; 0.6818 0.5031 0.5102; 0.8342 0.7507 0.5048; 0.6823 0.6718 0.7528; 0.8445 0.9138 0.7451", "Dy": "0.1404 0.7517 0.9950; 0.3338 0.9959 0.0118; 0.5100 0.2585 0.0165; 0.3337 0.9937 0.4843; 0.3218 0.1645 0.7351; 0.5088 0.4142 0.7349; 0.3348 0.6735 0.2413; 0.3205 0.4932 0.4816; 0.3306 0.6748 0.7436; 0.6790 0.9912 0.9933; 0.8437 0.4111 0.2431; 0.6720 0.6736 0.2396", "N": "0.0006 0.0040 0.1882; 0.1561 0.2478 0.1928; 0.9907 0.1634 0.4377; 0.1254 0.4083 0.4242; 0.9960 0.0095 0.6880; 0.1313 0.2627 0.6824; 0.9987 0.1694 0.9391; 0.1616 0.4163 0.9441; 0.0261 0.5212 0.1766; 0.1511 0.7697 0.2097; 0.9940 0.6620 0.4444; 0.1338 0.9117 0.4451; 0.9971 0.5011 0.6918; 0.1321 0.7601 0.6948; 0.9693 0.6468 0.9232; 0.1497 0.9339 0.9270; 0.3307 0.0070 0.2415; 0.5045 0.2396 0.2358; 0.3224 0.1972 0.4563; 0.5287 0.4125 0.4528; 0.3327 0.9692 0.7023; 0.5217 0.2290 0.6745; 0.3189 0.1816 0.9516; 0.4985 0.4385 0.9462; 0.3365 0.4697 0.2054; 0.5024 0.7847 0.1742; 0.3321 0.6948 0.4718; 0.5326 0.9052 0.4445; 0.3066 0.4875 0.6922; 0.5309 0.7516 0.6899; 0.3410 0.6577 0.9757; 0.5022 0.8952 0.9211; 0.6744 0.9995 0.2129; 0.8302 0.2248 0.1814; 0.6781 0.1593 0.4499; 0.8316 0.4131 0.4602; 0.6784 0.9955 0.6950; 0.8328 0.2530 0.6928; 0.6854 0.1735 0.9224; 0.8336 0.4127 0.9492; 0.6480 0.4864 0.1796; 0.8600 0.7637 0.1796; 0.6737 0.6633 0.4555; 0.8374 0.9128 0.4432; 0.6966 0.5147 0.6955; 0.8351 0.7545 0.6887; 0.6708 0.6681 0.9493; 0.8639 0.9015 0.9297"}}, "run_times": ["one phase's search with PET-MAD, and its r²SCAN+rVV10 relaxations in our DFT code, 6 runs (96 atoms): 123 to 968 s each on 8 vCPUs (AMD EPYC, AMD EPYC 9755, Intel Xeon, Intel Xeon Platinum 8488C).", "one route's r²SCAN+rVV10 relaxations and elastic bands in our DFT code, with starts and steps from PET-MAD (96 atoms): 719 s on 8 vCPUs (AMD EPYC 9755).", "r²SCAN+rVV10 single points in our DFT code, with a search for lower electronic states and Bader charges (96 atoms): 757 s on 8 vCPUs (AMD EPYC 9755).", "the phases, bands and saddle relaxed again in r²SCAN, in our DFT code, with steps from PET-MAD (96 atoms): 482 s on 8 vCPUs (AMD EPYC 9755).", "r²SCAN single points in our DFT code, with a search for lower electronic states (96 atoms): 354 s on 8 vCPUs (AMD EPYC 9755).", "the phases, bands and saddle relaxed again in PBEsol, in our DFT code, with steps from PET-MAD (96 atoms): 517 s on 8 vCPUs (AMD EPYC 9755).", "PBEsol single points in our DFT code, with a search for lower electronic states (96 atoms): 191 s on 8 vCPUs (AMD EPYC 9755).", "the phases, bands and saddle relaxed again in LDA, in our DFT code, with steps from PET-MAD (96 atoms): 309 s on 8 vCPUs (AMD EPYC 9755).", "LDA single points in our DFT code, with a search for lower electronic states (96 atoms): 244 s on 8 vCPUs (Intel Xeon 6975P-C).", "HSE06 single points in our DFT code, with a search for lower electronic states (96 atoms): 35 s on one H100."]}